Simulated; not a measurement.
{"series": "Exchange of Cp in MCp2 with H2, in the gas", "what_changes": "the central atom, M", "about": "These values are gathered from the members' own records, and the series may have further members that aren't given here. A pair of members is compared in the methods that have both. The methods disagree on it if two put it in opposite orders, each by more than any stated margin, and it's otherwise too close to tell if one is within that margin. Signs are counted likewise. A percentage is null where the mean size is within the margin. Agreement between methods doesn't show that they're right.", "quantities": [{"quantity": "the reaction's enthalpy at 298 K, in kJ/mol", "methods_and_checks": ["Single points, in Gaussian bases, on PBE0-D3(BJ) structures, with shared vibrational and spin–orbit terms. CCSD(T) is in a triple-zeta basis, with MP2's correction to quadruple zeta. A member may never have been made. The check that follows covers only the members that are marked as within it. On 30 measured exchange enthalpies (nearly all the mean, per ligand, of replacing all of a centre's halides, methyls or hydrides with HF or water), ωB97M-V is off by a mean of 5 kJ/mol (11%), and passes the marks that were set beforehand."], "members": [{"member": "RuCp2", "ωB97M-V": 356.6, "PBE0-D3(BJ)": 357.8, "r²SCAN-D4": 358.8, "ωB97M(2)": 392.3, "CCSD(T)": 374.6}, {"member": "CoCp2", "note": "ωB97M-V's reaction energy is 68 kJ/mol below CCSD(T)'s 206 (both electronic), so the main value is unsure. In ωB97M-V the quartet of CoCp2 is only 11 kJ/mol higher, which is too little to be sure of its spin. CCSD(T) is unsure for CoCp2, whose T1 diagnostic is 0.043. Its own record has more doubts.", "ωB97M-V": 147.2, "PBE0-D3(BJ)": 144.7, "r²SCAN-D4": 198.5, "ωB97M(2)": 287.4, "CCSD(T)": 214.9}, {"member": "NiCp2", "note": "ωB97M-V's reaction energy is 26 kJ/mol below CCSD(T)'s 172 (both electronic), so the main value is unsure. CCSD(T) is unsure for NiCpH, whose T1 diagnostic is 0.045. The DFT code warned of NiCpH in CCSD(T) (reference not lowest), so that method's value is less sure. Its own record has more doubts.", "ωB97M-V": 152.8, "PBE0-D3(BJ)": 151.1, "r²SCAN-D4": 168.1, "ωB97M(2)": 189.1, "CCSD(T)": 179.2}], "agreement": {"margin": 4.0, "all methods": {"on_each_member's_sign": {"agree": 3, "disagree": 0}, "on_each_pair's_order": {"agree": 2, "disagree": 1}}, "PBE0-D3(BJ) against ωB97M-V": {"on_each_member's_sign": {"agree": 3, "disagree": 0}, "on_each_pair's_order": {"agree": 3, "disagree": 0}, "mean_difference": -1.0, "mean_absolute_difference_as_percent_of_the_mean_size": 0.8, "mean_absolute_difference_in_changes_between_members_as_percent_of_their_mean_size": 1.8}, "r²SCAN-D4 against ωB97M-V": {"on_each_member's_sign": {"agree": 3, "disagree": 0}, "on_each_pair's_order": {"agree": 2, "disagree": 1}, "mean_difference": 22.9, "mean_absolute_difference_as_percent_of_the_mean_size": 10.5, "mean_absolute_difference_in_changes_between_members_as_percent_of_their_mean_size": 23.4}, "ωB97M(2) against ωB97M-V": {"on_each_member's_sign": {"agree": 3, "disagree": 0}, "on_each_pair's_order": {"agree": 2, "disagree": 1}, "mean_difference": 70.7, "mean_absolute_difference_as_percent_of_the_mean_size": 32.3, "mean_absolute_difference_in_changes_between_members_as_percent_of_their_mean_size": 49.9}, "CCSD(T) against ωB97M-V": {"on_each_member's_sign": {"agree": 3, "disagree": 0}, "on_each_pair's_order": {"agree": 2, "disagree": 1}, "mean_difference": 37.4, "mean_absolute_difference_as_percent_of_the_mean_size": 17.1, "mean_absolute_difference_in_changes_between_members_as_percent_of_their_mean_size": 23.7}}}, {"quantity": "the saddle point's enthalpy over the separate reactants at 298 K, in kJ/mol", "methods_and_checks": ["Single points, in Gaussian bases, on PBE0-D3(BJ) structures, with shared vibrational and spin–orbit terms. CCSD(T) is in a triple-zeta basis, with MP2's correction to quadruple zeta. A member may never have been made. The check that follows covers only the members that are marked as within it. A check on 9 measured activation energies (of β-hydride elimination from alkyls of B, Al and Ga, and of the decay of SiH4, Si2H6 and GeH4) missed its marks, as only 5 gave a saddle in PBE0. With ωB97M-V added for such saddles, 9 of the same cases give one, and ωB97M-V is off by a mean of 10 kJ/mol (6.3%), and most on Si2H6, whose saddle lies under its products. Its changes between like molecules are 83% off, and too few are clear for a verdict. Any complex of the two reactants isn't calculated here. Where a Lewis acid meets a base such as NH3 or H2O, the barrier from their complex can be higher by 100 kJ/mol or more."], "members": [{"member": "RuCp2", "note": "In enthalpy the saddle lies below the separate products, so parting those takes more than this barrier. Oxidative addition followed by reductive elimination, a common path on a centre with d electrons to spare, wasn't searched.", "ωB97M-V": 207.0, "PBE0-D3(BJ)": 193.4, "r²SCAN-D4": 182.2, "ωB97M(2)": 211.2, "CCSD(T)": 198.5}, {"member": "CoCp2", "note": "The saddle is a doublet, and leads to products of that spin or to their complex. Reaching the quartet product needs a change of spin, and a saddle in that spin may lie lower. Oxidative addition followed by reductive elimination, a common path on a centre with d electrons to spare, wasn't searched. ωB97M-V's reaction energy is 68 kJ/mol below CCSD(T)'s 206 (both electronic), so the main value is unsure. In ωB97M-V the quartet of CoCp2 is only 11 kJ/mol higher, which is too little to be sure of its spin. CCSD(T) is unsure for CoCp2, whose T1 diagnostic is 0.043. CCSD(T) is unsure for the saddle, whose T1 diagnostic is 0.045. Its own record has more doubts.", "ωB97M-V": 153.5, "PBE0-D3(BJ)": 133.3, "r²SCAN-D4": 127.9, "ωB97M(2)": 165.8, "CCSD(T)": 159.4}, {"member": "NiCp2", "note": "Oxidative addition followed by reductive elimination, a common path on a centre with d electrons to spare, wasn't searched. ωB97M-V's reaction energy is 26 kJ/mol below CCSD(T)'s 172 (both electronic), so the main value is unsure. The DFT code warned of the saddle in CCSD(T) (large singles), so that method's value is less sure. Its own record has more doubts.", "ωB97M-V": 162.5, "PBE0-D3(BJ)": 143.0, "r²SCAN-D4": 145.1, "ωB97M(2)": 189.9, "CCSD(T)": 184.1}], "agreement": {"margin": 4.0, "all methods": {"on_each_member's_sign": {"agree": 3, "disagree": 0}, "on_each_pair's_order": {"agree": 3, "disagree": 0}}, "PBE0-D3(BJ) against ωB97M-V": {"on_each_member's_sign": {"agree": 3, "disagree": 0}, "on_each_pair's_order": {"agree": 3, "disagree": 0}, "mean_difference": -17.8, "mean_absolute_difference_as_percent_of_the_mean_size": 10.2, "mean_absolute_difference_in_changes_between_members_as_percent_of_their_mean_size": 12.3}, "r²SCAN-D4 against ωB97M-V": {"on_each_member's_sign": {"agree": 3, "disagree": 0}, "on_each_pair's_order": {"agree": 3, "disagree": 0}, "mean_difference": -22.6, "mean_absolute_difference_as_percent_of_the_mean_size": 13.0, "mean_absolute_difference_in_changes_between_members_as_percent_of_their_mean_size": 15.3}, "ωB97M(2) against ωB97M-V": {"on_each_member's_sign": {"agree": 3, "disagree": 0}, "on_each_pair's_order": {"agree": 3, "disagree": 0}, "mean_difference": 14.6, "mean_absolute_difference_as_percent_of_the_mean_size": 8.4, "mean_absolute_difference_in_changes_between_members_as_percent_of_their_mean_size": 43.4}, "CCSD(T) against ωB97M-V": {"on_each_member's_sign": {"agree": 3, "disagree": 0}, "on_each_pair's_order": {"agree": 3, "disagree": 0}, "mean_difference": 6.33, "mean_absolute_difference_as_percent_of_the_mean_size": 6.9, "mean_absolute_difference_in_changes_between_members_as_percent_of_their_mean_size": 56.3}}}]}